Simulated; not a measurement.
{"formula": "FeSiP3O11", "space_group": "R-3c", "property": "altermagnetism and spin splitting", "method": {"name": "r²SCAN+U (U = 2.5 eV on Fe)", "program": "dft", "known_error": "Its classing of a given order agreed with a second analysis for all 137 antiferromagnets in our tests, so it is as sure as the calculated order and structure."}, "notes": ["The remaining notes are on the crystal's structure and ground state.", "In our tests on oxides, the gap in r²SCAN with a U missed measured ones by 0.5 eV on average, and was about as often too wide as too narrow.", "r²SCAN+U can choose the wrong magnetic order, or give one to a crystal that really has none."], "values": {"is_altermagnet": false, "largest_spin_moment_within_a_sphere_μB": 4.11, "best_other_order_less_best_altermagnet_meV_per_magnetic_atom": -1.1}, "structure": {"cell": {"a": 8.326, "c": 39.23}, "sites": [["Fe", "12c", 0, 0, 0.158], ["Si", "12c", 0, 0, 0.0402], ["P", "36f", 0.0005, 0.2945, 0.2133], ["O", "6b", 0, 0, 0], ["O", "18e", 0.2101, 0, 0.25], ["O", "36f", 0.0434, 0.2016, 0.5534], ["O", "36f", 0.0771, 0.2199, 0.8719], ["O", "36f", 0.0898, 0.2256, 0.1887]], "relaxed_in": "r²SCAN+U (U = 2.5 eV on Fe)", "starting_structure": "a measured one from the Crystallography Open Database"}, "ground_state": {"method": "r²SCAN+U", "program": "dft", "energy_above_hull_meV_per_atom": 0, "magnetic_order": "antiferromagnetic"}, "notes_on_the_results": {"notes": ["In the calculated order, spins are opposed in all of the Fe–Fe pairs at 4.85 Å. The real crystal's pattern can be another.", "It isn't an altermagnet, since an inversion takes one spin's atoms to the other's, which makes the two spins' bands the same at every k-point. Of the orders that were searched, the best altermagnet lies 1.1 meV per Fe higher. That compares the best order of each sort on the structure and k-points of the search's rougher runs, and so leaves out what each gains by relaxing."]}}